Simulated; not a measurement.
{"formula": "Ti2FeNi9", "space_group": "P4/mmm", "property": "optical response and colour of a metal", "method": {"name": "r²SCAN", "program": "dft", "known_error": "In our tests on 21 metals, its reflectance near 633 nm missed the measured one by 4 percentage points in the median, but by 19 to 28 in copper, TiN and AuAl₂, and in an earlier test by 38 in VN."}, "notes": ["The spectrum is that of independent particles, without local fields or spin–orbit coupling. The free electrons' damping isn't calculated, but taken as 0.1 eV. The transitions between bands are smeared by 0.1 eV, and their lifetimes, which would smooth peaks and dips, are left out.", "A reflectance is a flat surface's at normal incidence, and the colour is that of its mirror reflection in daylight. They and ε are means over polarisations. The film is free-standing and has that mean ε, and the sunlight is AM1.5G. The sphere is far smaller than the wavelength, and a value for a range is a mean over photon energy.", "These are the figures of the magnetic order that is given, and can change much with that order. The plasma energy and colour can be far off if the moments are false.", "The lowest plasmon is taken as the first energy at which ε₁ rises through zero with an ε₂ under 2, or under 5 if that zero is sharp. The strongest peak of energy loss can lie far higher. Over 8 eV ε₁ often grazes zero, so the plasmon can be many eV wide, and another zero could have counted. Its energy hasn't been tested against measurement.", "The remaining notes are on the crystal's structure and ground state.", "r²SCAN puts the magnetic metals Cr, Fe and Co too low in energy beside many of their compounds, so one that has been made can seem unstable, most of all where that element is among its competing phases.", "r²SCAN can give a metal moments that are too large, or that the real one lacks, and can choose the wrong order."], "caution": "The crystal's structure or ground state is in some doubt; see the notes after the results.", "structure": {"cell": {"a": 3.555, "c": 10.653}, "sites": [["Ti", "2g", 0, 0, 0.3305], ["Fe", "1a", 0, 0, 0], ["Ni", "1c", 0.5, 0.5, 0], ["Ni", "2e", 0, 0.5, 0.5], ["Ni", "2h", 0.5, 0.5, 0.3322], ["Ni", "4i", 0, 0.5, 0.1625]], "relaxed_in": "r²SCAN", "starting_structure": "a calculated one from the Alexandria database"}, "values": {"unscreened_plasma_energy_of_free_electrons_eV": 2.6, "least_unscreened_plasma_energy_over_polarisations_eV": 2.45, "polarisation_of_plasmon_and_onset": "none, as they are those of the mean ε", "lowest_plasmon_eV": 12.05, "interband_onset_eV": null, "reflectance_percent": {"450 nm": 66, "550 nm": 67, "633 nm": 67, "650 nm": 68}, "permittivity_at_633_nm": {"ε1": -5.5, "ε2": 41}, "interband_ε2": {"0.5 eV": 31, "0.75 eV": 32, "1 eV": 45, "1.25 eV": 55, "1.5 eV": 62, "2 eV": 39, "3 eV": 21, "5 eV": 7.0}, "plasmonic_quality_−ε1/ε2_at_633_nm": 0.14, "colour_CIELAB": {"L*": 85, "a*": 0, "b*": 0, "C*": 0}, "sunlight_absorbed_by_an_opaque_piece_percent": 34, "daylight_through_a_10_nm_film_percent": 10, "width_of_hyperbolic_range_eV": 0.0, "absorption_of_a_small_sphere_in_water_um2_per_um3": {"400 to 700 nm": 8.4, "700 to 1350 nm": 2.0}, "mean_interband_ε2_from_800_to_2500_nm": 46}, "ground_state": {"method": "r²SCAN", "program": "dft", "energy_above_hull_meV_per_atom": 22, "magnetic_order": "ferromagnetic", "kind_of_order_is_decided_in_this_method": false}, "notes_on_the_results": {"notes": ["The free electrons' plasma energy is 2.60 eV (2.7 across c and 2.4 along c). The mean ε₁ first rises through zero at 0.30 eV, but with an ε₂ of 55 that is too damped to count as a plasmon. The lowest zero that is sharp, or has little loss, is the plasmon at 12.05 eV.", "Up to 8 eV, the mean ε₂ of the transitions between bands has a local peak of 64 at 1.4 eV. It is already over 1 at 0.3 eV, the lowest energy that is looked at, so no onset is given. A clear window, in which it stays under 1 just above the plasmon, is looked for only where the plasmon lies under 5 eV.", "The absorption of a small sphere of it in water has no strong, clear peak between 0.5 and 5 eV, but rises to 73 μm² per μm³ by 5 eV. The sphere's plasmon needs ε₁ near −3.5 and a small ε₂.", "From 1.62 eV to 1.79 eV, ε₁ is negative for one polarisation and positive for another. But to count as hyperbolic it has to be larger in size than ε₂ in both, and no such range is 0.05 eV wide. Within that stretch it comes nearest at 1.70 eV, where ε is 6.3 + 55i across c and −7.8 + 60i along c.", "The remaining notes are on the crystal's structure and ground state.", "The magnetic order is undecided, since the lowest states are too close to rank with confidence."]}, "run_times": {"this_property": ["r²SCAN single point with independent-particle optics (12 atoms, 784 k-points, 196-point k-mesh for the optics, 211 bands, k·p interpolation between the k-points, spin-polarised): 78 s on 16 vCPUs (AMD EPYC)."]}}